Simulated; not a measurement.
{"film": "amorphous In–Ga–Zn oxide (In:Ga:Zn = 1:1:2)", "defect": "one added H", "series": "Added H atoms in amorphous In–Ga–Zn oxide (In:Ga:Zn = 1:1:2), from site to site", "method": "Plane-wave PAW DFT in our DFT code, at the one k-point (¼, ¼, ¼) and at the film's own fixed lattice. r²SCAN found the structures, with the middle of a smooth cutoff at 330 eV in the searches and then at 540 eV. HSE06, DD-PBE0 and HISS are single points at those structures, at 510 eV. DD-PBE0 has 1/ε∞ = 0.28 of exact exchange, by the film's calculated ε∞, and HISS is a double range-separated hybrid. An even number of electrons was relaxed without spin, and then tested for a lower magnetic state in r²SCAN, but in the hybrids only at saddles with a narrow gap. \"HSE06, relaxed\" is no single point, but has each structure converged again in HSE06. At each charge DFT relaxed starting structures about the site, and for a full shell that stayed there a learned potential proposed more. The lowest form at the site was taken, which needn't be the lowest in the cell. Where hops were searched, it then settled, step by step, into any lower minimum that it reaches with its electrons kept, either over less than 0.2 eV or, if that minimum is no hop away, by a way no higher than its lowest hop. Values are for the settled form unless they say otherwise. H was searched throughout one sphere, of radius 3.5 Å about an O, so its forms lie at different places. At +1 it's a hydroxyl. At −1 it was searched as H⁻ on metal, and separately as a hydroxyl beside two electrons that metals trap within 4.2 Å of the H, and a level takes the lower of those in each method unless it says otherwise. That second search mostly began by drawing two metals together as the O between them made way. It had no learned potential, hops or settling, so how fast its form arises is unknown, and charge 0 wasn't started from it. A formation energy has the Fermi level at the conduction edge, counts O from ½O₂ and H from ½H₂ at rest, and has Kumagai and Oba's correction for a charge's images. A level (q/q′) is the Fermi level at which those charges tie. Levels are counted from the same method's conduction edge in the perfect cell, with its atoms at rest, so a negative one is in the gap and a positive one in the band. That edge is at Γ, from a 2×2×2 mesh. Electrons that spread over more than a quarter of the atoms are the band's, and give no value. Atoms' shares and charges, lengths and harmonic wavenumbers are r²SCAN's. A free energy adds the ideal gas and three modes for each atom that comes or goes, and no other change in the film's vibrations or edges. To see whether the glass itself had relaxed, each full shell's form was undone, with any missing O put back in the best of up to 25 holes. A form one hop away wasn't, and may include such a gain. It's the end of one of the lowest few hops, and others may end lower. In, Ga and Zn count as bonded to O within 2.65, 2.35 and 2.5 Å, and to H within 2.45, 2.2 and 2.25. A bond to O is broken or made if it passes that by 0.15 Å on both sides. Coordinates are in Å from the O, the vacant site, the H or the middle of two H.", "film's_making": "The film is modelled by 8 cubic, periodic and stoichiometric cells of 162 atoms, with no surface and no hydrogen of their own. A learned potential cooled each from a melt, at 30 K/ps from 1,900 to 700 K, at no pressure. Most compositions were cooled more slowly, but those like this one then tend to crystallise. r²SCAN relaxed the cells to zero pressure, though a cube keeps a shear stress of about 1 GPa, and aged them: it put a vacancy (neutral, and +2) or a proton at each O, or a hydride beside each metal atom, relaxed, undid that and relaxed again, and kept any form that was over 0.04 eV lower with no O–O or metal–metal bond. A wider search can still find lower ones. A sputtered or ALD film isn't made so, and its structure may differ.", "known_errors": "At 34 sites r²SCAN's search was repeated with twice the effort and another seed. Of their 60 forms, 49 kept their energy within 0.05 eV. Seven came out lower, by up to 0.4 eV (about 30% of r²SCAN's gap), and four higher, by up to 0.75. Forms in five compositions were relaxed again in cells eight times as large, in r²SCAN at the lower cutoff and with no new search. Some bare vacancies then gave their electrons to the band, and fell by 0.4 to 1.5 eV (30% of r²SCAN's gap or more), so the small cell can hold forms that a film wouldn't. They were all three neutral ones whose filled level lay within 0.3 eV of the conduction edge, three of 13 from there to 0.7, and seven of nine at +1 within 0.6, but none of 13 deeper forms. With electrons kept at the defect, 39 levels moved by 0.05 eV (root mean square; 4% of that gap), and 81 formation energies by 0.06, but 20 others, in which more than five atoms move over 0.5 Å, by 0.18 (15%). At the same structures, 16 r²SCAN levels differed in VASP by 0.04 eV, and 40 formation energies by 0.07 (root mean squares; 3 and 5% of the gap). From each method's conduction edge, 29 levels lay on average 0.57 eV higher in r²SCAN than in the RPA with G₀W₀'s edge, and 0.40 higher in HSE06 (19 and 14% of G₀W₀'s gap). DD-PBE0's and HISS's differed from the RPA's by 2 and 5% of it (root mean squares), though their gaps are 17% wider. Those tests were made before the hydroxyl was searched at −1. With about twice the starts its energy stayed within 0.05 eV at 17 of 24 sites, fell at six, by up to 0.3 eV (about 25% of r²SCAN's gap), and rose at one, by 0.4. A site then also starts from the whole cell's other minima, which lowered about one in eight, by a median of 0.3 eV and up to 1.2. Others may be missed by as much. In cells eight times as large, 20 forms with two electrons trapped beside one H were relaxed again too. Five of the nine whose filled level lay over r²SCAN's conduction edge or within 0.3 eV of it gave them to the band, but none of 11 deeper ones. With their electrons kept, their levels moved by 0.05 eV (root mean square; 3% of r²SCAN's gap). With the hydroxyl, 13 r²SCAN levels differed in VASP by 0.02 eV (2% of the gap), and 11 lay on average 0.57 eV over the RPA's, HSE06's 0.36 over, DD-PBE0's 0.04 under and HISS's 0.06 over (19, 12, 1 and 2% of G₀W₀'s gap). The correction for images puts its whole charge at the H, which by a model of two point charges lowers its level by about 0.02 eV.", "lab_check": "We found no measured thermodynamic level or formation energy of this defect in an amorphous film, so those and their trends with composition are unchecked. r²SCAN and HSE06 make H a shallow donor in crystalline ZnO, In₂O₃ and β-Ga₂O₃, as H or muonium is observed to be, while DD-PBE0 and HISS put its (+1/−1) level 0.3 eV under β-Ga₂O₃'s conduction edge. In dense amorphous InGaZnO₄ each method makes the lowest H⁺ stabler than the lowest H⁻ up to the conduction edge, in all eight cells, and in HSE06 no neutral atom was stable at any of 58 sites, as measured carriers and muons imply. A hydroxyl beside two trapped electrons, which was searched after that check, is stabler than the cell's lowest H⁺ at the edge in one of them in DD-PBE0 and HISS, and in none in r²SCAN or HSE06. With no bar set, H⁻'s filled level there (at the 50 or so sites where it stood out from the valence band) was on average 27% shallower in HSE06 than a measured state that grows with H but may be OH's, and 3 to 6% deeper in HISS and DD-PBE0. Five of hydrogen's harmonic wavenumbers in crystalline ZnO and In₂O₃ were 5.3% from measured ones in r²SCAN (root mean square, with the stretches' anharmonicity taken out), which just misses our bar of 5%. HSE06's gap of amorphous InGaZnO₄ is 21% under measured ones, and DD-PBE0's and HISS's are 8 to 9% over.", "cell": {"atoms": "In18 Ga18 Zn36 O90", "side_Å": 12.61, "film's_density_g/cm³": 5.67}, "site": "cell 3, site 122, an O that was chosen at random, apart from its cell's others", "cell's_gap_eV": {"r²SCAN": 1.29, "HSE06": 2.4, "DD-PBE0": 3.38, "HISS": 3.33, "HSE06, relaxed": 2.46}, "calculated_static_permittivity_in_the_correction": 11.5, "charges": [{"charge": "+1", "starting_structures": "54, of which 9 went to another place or bonding", "hydrogen_is": "a hydroxyl", "hydrogen": [{"nearest_O_Å": 0.971, "next_O_Å": 2.25, "between_those_O_Å": 2.68, "nearest_O's_metals": "Ga at 1.97 Å (5 O), Zn at 2.10 Å (4 O), Zn at 2.21 Å (4 O)", "Bader_charge_e": 0.56}], "from_the_chosen_site_Å": 2.77, "film's_change": {"furthest_move": "Zn by 0.23 Å"}, "atoms_within_3.5_Å_xyz": "H 0.00 0.00 0.00; O -0.12 0.84 -0.47; O -2.07 -0.80 0.37; Ga -1.72 1.34 0.56; Zn -0.29 -0.08 -2.35; Zn 1.64 1.91 0.32; Zn 1.48 -1.37 1.64; O 1.73 0.63 1.84; O -0.39 -1.93 -1.82; O -1.22 0.85 2.33; O 0.52 -2.84 0.90; In -1.39 -2.73 -0.12; O 3.13 1.09 -0.69; Zn 0.50 0.85 3.28", "H's_wavenumbers_cm⁻¹": [3670, 963, 738], "formation_energy_eV": {"r²SCAN": -0.7, "HSE06": -0.51, "DD-PBE0": -0.12, "HISS": -0.19, "HSE06, relaxed": -0.46}, "of_which_the_images'_correction_in_r²SCAN_eV": 0.13, "a_lower_form_one_hop_away": {"hop": "the proton moves to another O", "barrier_in_r²SCAN_eV": 0.25, "formation_energy_eV": {"r²SCAN": -1.05, "HSE06": -0.89, "DD-PBE0": -0.5, "HISS": -0.6, "HSE06, relaxed": -0.84}}, "to_add_for_a_free_energy_eV": {"for its H, against 0.05 bar of H₂": {"100 °C": 0.45}}}, {"charge": "0", "searched_without": "any start from the hydroxyl beside trapped electrons, which with one electron may be a form too, and the lowest", "starting_structures": "2, of which 1 trapped their charge elsewhere in the film and 1 gave electrons to the conduction band", "no_form": "r²SCAN found none here, and the hybrids weren't tried."}, {"charge": "−1", "searched_as": "H⁻ on metal", "starting_structures": "45, of which 9 gave electrons to the conduction band and 7 went to another place or bonding", "hydrogen_is": "H on metal", "hydrogen": [{"nearest_O_Å": 2.523, "its_metals": "Zn at 1.53 Å (3 O), In at 1.97 Å (5 O)", "Bader_charge_e": -0.41}], "from_the_chosen_site_Å": 3.25, "film's_change": {"furthest_move": "O by 1.49 Å", "move_over_0.5_Å": "2 O, 2 Zn and 1 In", "bonds_broken": "5 Zn–O", "bonds_made": "4 In–O and 5 Zn–O"}, "atoms_within_3.5_Å_xyz": "H 0.00 0.00 0.00; Zn 1.25 0.73 0.52; In -1.31 -0.89 -1.17; O 0.26 -2.31 -0.98; O -2.30 0.97 -0.89; O 0.49 0.84 2.55; O -0.48 -0.07 -2.95; O 1.63 2.66 0.77; O -1.38 2.75 1.10; In -2.82 1.19 1.14; O 3.20 0.66 0.28; O -0.32 2.85 -1.74; O -0.75 -2.75 1.79; O -2.83 -2.00 -0.17; O -2.33 -0.23 2.59", "H's_wavenumbers_cm⁻¹": [2007, 535, 445], "highest_filled_Kohn–Sham_level_with_over_8%_on_H,_where_near_or_over_the_valence_edge_eV": {"HSE06": -2.11, "DD-PBE0": -3.08, "HISS": -2.98, "HSE06, relaxed": -2.17}, "formation_energy_eV": {"r²SCAN": 1.1, "HSE06": 1.01, "DD-PBE0": 0.57, "HISS": 0.54, "HSE06, relaxed": 0.98}, "of_which_the_images'_correction_in_r²SCAN_eV": 0.13, "to_add_for_a_free_energy_eV": {"for its H, against 0.05 bar of H₂": {"100 °C": 0.29}}}, {"charge": "−1", "searched_as": "a hydroxyl beside two trapped electrons", "starting_structures": "96, of which 54 gave electrons to the conduction band, 21 went to another place or bonding and 2 trapped their charge elsewhere in the film", "hydrogen_is": "a hydroxyl", "hydrogen": [{"nearest_O_Å": 0.969, "next_O_Å": 2.32, "between_those_O_Å": 2.65, "nearest_O's_metals": "Ga at 2.04 Å (5 O), Zn at 2.12 Å (4 O), Zn at 2.16 Å (4 O)", "Bader_charge_e": 0.54}], "trapped_electrons": {"of_the_highest_filled_level": "In with 4 O has 26% (and gains 0.80 e), In with 5 O has 9% (and gains 0.24 e)", "closest_of_those_metals": "In–In at 2.89 Å, against 3.48 in the perfect film"}, "from_the_chosen_site_Å": 2.79, "film's_change": {"furthest_move": "O by 1.33 Å", "move_over_0.5_Å": "1 O and 1 Zn", "bonds_broken": "1 In–O and 1 Zn–O", "bonds_made": "1 Zn–O"}, "atoms_within_3.5_Å_xyz": "H 0.00 0.00 0.00; O -0.14 0.83 -0.49; Ga -1.84 1.24 0.55; O -2.20 -0.70 0.19; Zn -0.46 -0.16 -2.33; Zn 1.53 1.92 0.34; Zn 1.47 -1.37 1.53; O 1.67 0.61 1.84; O -1.32 0.71 2.30; O -0.54 -2.04 -1.94; O 0.41 -2.77 0.85; In -1.55 -2.68 -0.20; O 3.04 1.15 -0.68; Zn 0.38 0.71 3.27; O 1.38 -0.39 -3.12", "H's_wavenumbers_cm⁻¹": [3684, 890, 779], "trapped_electrons'_Kohn–Sham_level_eV": {"r²SCAN": -0.16, "HSE06": -0.69, "DD-PBE0": -1.54, "HISS": -1.14, "HSE06, relaxed": -0.82}, "formation_energy_eV": {"r²SCAN": 0.75, "HSE06": 0.57, "DD-PBE0": 0.18, "HISS": 0.39, "HSE06, relaxed": 0.53}, "of_which_the_images'_correction_in_r²SCAN_eV": 0.07, "to_add_for_a_free_energy_eV": {"for its H, against 0.05 bar of H₂": {"100 °C": 0.45}}, "relaxed_at_+1,_in_r²SCAN_at_the_lower_cutoff": {"over_the_form_given_at_+1_eV": 0.0, "film's_furthest_atom_from_its_first_place_Å": 0.23}}], "level_(+1/−1)_from_the_conduction_edge_eV": {"r²SCAN": 0.72, "HSE06": 0.54, "DD-PBE0": 0.15, "HISS": 0.29, "HSE06, relaxed": 0.49}, "that_level_with_each_form_at_−1_eV": {"searched as H⁻ on metal": {"r²SCAN": 0.9, "HSE06": 0.76, "DD-PBE0": 0.34, "HISS": 0.36, "HSE06, relaxed": 0.72}, "searched as a hydroxyl beside two trapped electrons": {"r²SCAN": 0.72, "HSE06": 0.54, "DD-PBE0": 0.15, "HISS": 0.29, "HSE06, relaxed": 0.49}}, "that_level_with_the_lower_forms_one_hop_away_eV": {"r²SCAN": 0.9, "HSE06": 0.73, "DD-PBE0": 0.34, "HISS": 0.5, "HSE06, relaxed": 0.69}, "stable_charge_at_the_conduction_edge,_before_any_hop": {"r²SCAN": "+1", "HSE06": "+1", "DD-PBE0": "+1", "HISS": "+1", "HSE06, relaxed": "+1"}, "those_methods_agree_on_it": true, "notes": ["In the first form at −1, the film doesn't go back once the defect is undone, but in r²SCAN stays 0.12 eV over where it began.", "In the second form at −1, in r²SCAN, the highest filled level lies over the conduction edge or within 0.3 eV of it, so in a larger cell the band may take its electrons."], "note_on_the_runs": "A run of rough relaxations has up to four, with the time of all and the steps of the longest.", "run_times": ["rough r²SCAN relaxations of a search, in our DFT code, 31 runs (162 to 163 atoms): 47 to 655 s each on 8 vCPUs (AMD EPYC, Intel Xeon).", "relaxations with a learned potential, and not DFT, 2 runs (163 atoms): 4 to 6 s each on one shared H100.", "r²SCAN relaxation and single point, in our DFT code, 5 runs (162 to 163 atoms): 172 to 418 s each on 8 vCPUs (AMD EPYC, Intel Xeon).", "single points in HSE06, DD-PBE0, HISS, with the search for lower states, in our DFT code, 3 runs (162 to 163 atoms): 44 to 51 s each on one H200.", "HSE06 relaxation and single point, in our DFT code, 3 runs (162 to 163 atoms): 20 to 26 s each on one H200.", "r²SCAN force constants by finite differences, in our DFT code, 3 runs (163 atoms): 216 to 725 s each on 8 vCPUs (AMD EPYC, Intel Xeon).", "the molecule H₂ in each method, in our DFT code (2 atoms): 43 s on one H200.", "rough r²SCAN relaxations of a search, in our DFT code, 27 runs (162 to 163 atoms): 125 to 2,775 s each on 4 vCPUs (AMD EPYC, Intel Xeon).", "single points in HSE06, DD-PBE0, HISS, with the search for lower states, in our DFT code (163 atoms): 57 s on one H100.", "HSE06 relaxation and single point, in our DFT code (163 atoms): 24 s on one H100.", "single points in r²SCAN, HSE06, DD-PBE0, HISS, with the search for lower states, in our DFT code (162 atoms): 102 s on one H200.", "single points in HSE06, with the search for lower states, in our DFT code (162 atoms): 33 s on one H200."]}